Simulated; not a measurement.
{"material": "amorphous C₃₇N₂₈Si₂₄H₁₁ at 2.268 g/cm³", "family": "covalent amorphous films", "design": {"base": "C", "second": "Si", "second_percent": 24, "third": "N", "third_percent": 28, "fourth": "H", "fourth_percent": 11, "packing": 76}, "nominal_atomic_percent": {"C": 37.0, "H": 11.0, "N": 28.0, "Si": 24.0}, "method": "Learned potentials (NEPs) cooled 6 melts of about 108 atoms (starting temperature 3900 to 4000 K) at 8.6 to 8.8 K/ps, at the design's density. Of several coolings of each, the amorphous one of lowest energy was annealed by the learned potential PET-MAD. The amorphous ones were 6 from NEP89. r²SCAN+rVV10 then relaxed each glass's atoms at 0 K. Springs hindered gas molecules from forming while it was hot, and where there is Si they also hinder any O from bonding to C or H. The density is an input. So fast a quench leaves far more dangling bonds than a real film has, and the composition may really crystallise or unmix. VASP then calculated the cells in r²SCAN+rVV10 at one k-point, without spin. A cell counts as relaxed if no force is over 0.15 eV/Å. A learned potential proposes how the ions follow a strain or a field, and directions in which it slides are pinned. That can leave one cell's modulus a fifth too high. The moduli are Voigt's averages, an upper bound. Neighbours are counted within 0.4 Å of the sum of their covalent radii but not across four-membered rings, and their means are over the atoms other than hydrogen. The mean bond length averages each kind of bond's median, and leaves out bonds to hydrogen. The formation energy is from the elements' crystals and molecules, whose runs had their own cutoff and k-meshes, with no correction. The electrons' responses are plain r²SCAN's. The spectrum is of independent electrons on a finer mesh, with the empty bands raised by HSE06's shift. The index is at 633 nm, from ε∞ in a finite field, with that spectrum's dispersion. A defect's absorption can pull a cell's index below √ε∞.", "check_against_measurements": {"summary": "Against measurements on deposited films, at their measured densities, this method's mean error, and its root-mean-square error in a change, were: Young's modulus 15% high and 31% (9 cases, and 4 with no value); index 31% high and 76% (10 cases, and 7 with no value); dielectric constant κ 4% low and 23% (13 cases, and 1 with no value). Over amorphous materials of all sorts, they were 1% high and 2% for 50 bond lengths, and 1% high and 13% for 53 coordination numbers. The index did no better than predicting no change. No formation energy or thermal conductivity was compared.", "properties": {"Young's modulus": {"bar": "missed, with an error in a change of 31%, against a bar of 22% and 143% for predicting no change", "least_change_taken_as_resolved": "37%"}, "dielectric constant κ": {"bar": "missed, with an error in a change of 23%, against a bar of 15% and 40% for predicting no change", "least_change_taken_as_resolved": "27%"}, "mean bond length": {"bar": "missed, with an error in a change of 2.7% among films, against a bar of 2% and 22% for predicting no change", "least_change_taken_as_resolved": "4%"}, "mean coordination number": {"bar": "missed, with an error in a change of 13% (15% among films), against a bar of 10% and 69% for predicting no change", "least_change_taken_as_resolved": "17%"}}, "failed": {"refractive index": "an error in a change of 76%, against a bar of 3.5% and 18% for predicting no change"}}, "density_g_per_cm3": {"mean": 2.268, "standard_error": 0.0, "cells": 6}, "youngs_modulus_gpa": {"mean": 162.09, "standard_error": 4.393, "cells": 6}, "mean_coordination": {"mean": 3.257, "standard_error": 0.017, "cells": 6}, "mean_bond_length_angstrom": {"mean": 1.672, "standard_error": 0.002, "cells": 6}, "formation_energy_ev_per_atom": {"mean": -0.223, "standard_error": 0.012, "cells": 6}, "pressure_gpa": {"mean": -3.469, "standard_error": 0.654, "cells": 6}, "reuss_lower_bound_on_youngs_modulus_gpa": 150.109, "neighbours": {"C": {"C": {"number": 2.092, "median_distance_angstrom": 1.427}, "H": {"number": 0.251, "median_distance_angstrom": 1.093}, "N": {"number": 0.146, "median_distance_angstrom": 1.399}, "Si": {"number": 0.556, "median_distance_angstrom": 1.878}}, "H": {"C": {"number": 0.845, "median_distance_angstrom": 1.093}, "N": {"number": 0.141, "median_distance_angstrom": 1.019}}, "N": {"C": {"number": 0.193, "median_distance_angstrom": 1.399}, "H": {"number": 0.055, "median_distance_angstrom": 1.019}, "Si": {"number": 2.652, "median_distance_angstrom": 1.757}}, "Si": {"C": {"number": 0.858, "median_distance_angstrom": 1.878}, "N": {"number": 3.097, "median_distance_angstrom": 1.757}, "Si": {"number": 0.039, "median_distance_angstrom": 2.501}}}, "notes_on_the_results": {"remarks": ["Cell 1 gave no response to a field. Its ε∞ was very uneven or far too large, as a level in the gap can make it, and is left out.", "Cell 2 gave no response to a field. Its gap in r²SCAN is under 0.25 eV, which is too narrow for a finite field.", "Cell 4 gave no response to a field. Its gap in r²SCAN is under 0.25 eV, which is too narrow for a finite field.", "HSE06's highest filled and lowest empty levels at Γ, which may be a defect's, lie 0.66, 0.60, 0.93, 0.60 eV apart in the cells. It puts the six levels on each side of the gap 0.67 eV further apart, on average, than r²SCAN does."]}, "run_times": ["melt and quenches on learned NEPs in LAMMPS, and an anneal on PET-MAD-S 1.6, 6 runs (106 to 108 atoms): 4,382 to 4,613 s each on 4 vCPUs (AMD EPYC).", "r²SCAN+rVV10 relaxation in VASP, 6 runs (106 to 108 atoms): 289 to 1,333 s each on 16 vCPUs (AMD EPYC, Intel Xeon).", "r²SCAN response to a field in VASP, 2 runs (108 atoms): 1,064 to 1,365 s each on 16 vCPUs (Intel Xeon).", "r²SCAN response to a field in VASP (again, by damped steps, as the Born charges had missed their sum rule) (108 atoms): 3,178 s on 16 vCPUs (Intel Xeon).", "r²SCAN+rVV10 force constants in VASP, 2 runs (108 atoms): 407 to 552 s each on 16 vCPUs (Intel Xeon).", "r²SCAN+rVV10 elastic constants in VASP, 6 runs (106 to 108 atoms): 615 to 847 s each on 16 vCPUs (AMD EPYC, Intel Xeon).", "HSE06 levels in VASP, 4 runs (108 atoms): 68 to 674 s each on 16 vCPUs (AMD EPYC, Intel Xeon).", "r²SCAN optical spectrum in VASP, 4 runs (108 atoms): 445 to 608 s each on 16 vCPUs (AMD EPYC, Intel Xeon).", "r²SCAN response to a field in VASP, with no result, 2 runs: 58 to 65 s each on 16 vCPUs (AMD EPYC, Intel Xeon)."]}